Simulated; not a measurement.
{"formula": "LaMn2C2", "space_group": "I4/mmm", "property": "orbital make-up of the electronic states", "method": {"name": "r²SCAN, with Löwdin's projections of the states", "program": "our DFT code", "known_error": "In our tests on 61 crystals, our DFT code and VASP agreed within 0.05 eV on a centre and 1 point on a share nine times in ten, but another choice of orbitals often changes a share by 10 to 60% of itself, and typically moves a centre by 0.1 eV, or by 0.3 for an early metal's d and 0.7 for a metal's p."}, "notes": ["Our DFT code projects the states on free atoms' orbitals, made orthogonal by Löwdin's method, and our own script averages over energy, so counts and shares are approximate.", "A shell's centre is the mean energy of the middle 80% of its filled states, over all its element's atoms, and its marks are the means around their 10% and 90% points. Its count includes its share of the bonds, so a formally empty shell has one too.", "Energies are from the Fermi level, and states are counted down to −12 eV, or −17 for La 5d and C 2p. A shell may have gaps between its marks, so its centre is a mean and needn't be a level. Weight in a distant band can pull a mark far out, and the centre too.", "Densities of states are of both spins, and are converged to about 5%, except beside narrow peaks and in dips. Those at the Fermi level are averaged over about 0.1 eV, so beside a steep edge they take in its tail.", "The rest of the states lies in shells that aren't named, such as most elements' outer s, or in no orbital, as between the atoms. Most metals' empty p shells aren't projected on, so their neighbours' counts and shares take in part of that weight.", "The d shell of La is wide enough to take in part of the neighbours' states, so its weight in the filled states and at the Fermi level can be too high.", "The f shell of La is empty in the free atom, so its count is mixed in from other states, and its weight in the filled states and at the Fermi level depends much on the projection.", "The remaining notes are on the crystal's structure and ground state.", "r²SCAN can give a metal moments that are too large, or that the real one lacks, and can choose the wrong order."], "structure": {"cell": {"a": 3.431, "c": 11.019}, "sites": [["La", "2a", 0, 0, 0], ["Mn", "4d", 0, 0.5, 0.25], ["C", "4e", 0, 0, 0.3422]], "relaxed_in": "r²SCAN", "starting_structure": "a calculated one, made by putting other elements into a structure from the Materials Project or the Crystallography Open Database and relaxing it with the learned potential PET-OMat"}, "values": {"filled_shells": {"La 5d": {"electrons_per_atom": 2.1, "centre_eV": null, "lower_mark_eV": null, "upper_mark_eV": -0.3}, "La 4f": {"electrons_per_atom": 0.2, "centre_eV": -2.01, "lower_mark_eV": -5.9, "upper_mark_eV": -0.2}, "Mn 3d": {"electrons_per_atom": 5.7, "centre_eV": -2.7, "lower_mark_eV": -5.7, "upper_mark_eV": -0.7}, "C 2p": {"electrons_per_atom": 3.3, "centre_eV": -4.0, "lower_mark_eV": -5.6, "upper_mark_eV": -2.2}}, "states_at_the_fermi_level_per_eV_per_atom": 0.47, "mean_states_per_eV_per_atom_in_ranges_from_the_fermi_level": {"−1.5 to 0 eV": 0.64, "−0.3 to 0 eV": 0.55, "0 to 0.3 eV": 0.39, "0 to 1.5 eV": 0.62}, "shares_at_the_fermi_level_percent": {"Mn 3d": 56, "La 5d": 23, "C 2p": 11, "La 4f": 5, "the rest": 5}, "states_at_the_fermi_level_per_eV_per_atom_of_its_element": {"La 5d": 0.53, "La 4f": 0.11, "Mn 3d": 0.66, "C 2p": 0.13}}, "ground_state": {"method": "r²SCAN", "program": "our DFT code", "energy_above_hull_meV_per_atom": 62, "magnetic_order": "ferromagnetic"}, "notes_on_the_results": {"notes": ["Part of La 5d lies far down, among the s bands, which pull its lower mark down to −9.2 eV, and can pull its centre too, which comes out at −2.94 eV, so neither is given as a value.", "Within 1.5 eV of the Fermi level the density of states, per eV and atom and averaged over about 0.1 eV, is highest (1.03) at +1.45 eV. Within 1.5 eV of the Fermi level it is lowest (0.37) at +0.20 eV."]}, "run_times": {"this_property": ["Our DFT code, r²SCAN single point with density of states (5 atoms, 11×11×11 k-mesh, 20×20×20 k-mesh for the density of states, spin-polarised): 20 s on 16 vCPUs (AMD EPYC)."]}}